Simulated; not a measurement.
{"formula": "CaGa2As2", "space_group": "R-3m", "property": "spin–orbit splittings at the band edges", "method": {"name": "r²SCAN with spin–orbit coupling", "program": "dft", "known_error": "In our tests on 11 semiconductors with no atom heavier than tellurium, r²SCAN's split-off energies were typically 5% under the measured ones (in Carrier and Wei, arXiv:cond-mat/0403409), while its gaps are usually too narrow, and its spin splittings have had only one test against measurement (Sakano et al., arXiv:1205.3005)."}, "notes": ["The bands, and so the gap, were made self-consistent with spin–orbit coupling, with no atom moved.", "The crystal has an inversion, which with time reversal keeps every level twofold, so no band's spins are split.", "Coordinates of k are in the reciprocal axes of the conventional cell."], "caution": "The crystal's structure or ground state is in some doubt; see the notes after the results.", "structure": {"cell": {"a": 3.988, "c": 24.962}, "sites": [["Ca", "3a", 0, 0, 0], ["Ga", "6c", 0, 0, 0.4513], ["As", "6c", 0, 0, 0.2563]], "relaxed_in": "r²SCAN", "starting_structure": "a calculated one from the Materials Project"}, "values": {"r²SCAN_gap_without_the_coupling_eV": 0.18, "r²SCAN_gap_with_the_coupling_eV": 0.17, "valence_top_at": "zone-boundary point k = (0, 0, 1.5)", "conduction_bottom_at": "zone-boundary point k = (0.5, 0, 0.5)", "valence_spin_splitting_meV": 0, "valence_spin_splitting_coefficient_α_eV_Å": 0, "conduction_spin_splitting_meV": 0, "conduction_spin_splitting_coefficient_α_eV_Å": 0}, "ground_state": {"method": "r²SCAN", "program": "dft", "energy_above_hull_meV_per_atom": 0, "magnetic_order": "none"}, "notes_on_the_results": {"notes": ["Without the coupling, neither edge is a threefold level that lies clear of the other bands, so no split-off energy is given.", "The remaining notes are on the crystal's structure and ground state.", "In r²SCAN, a gap as narrow as this crystal's is often half the real one, or less."]}, "run_times": {"this_property": ["r²SCAN+SOC single point with band energies (5 atoms, 196 k-points, with a search for the band edges): 14 s on 16 vCPUs (AMD EPYC)."]}}